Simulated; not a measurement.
{"formula": "Hf2TaSe6", "space_group": "C2/m", "property": "relaxed structure and formation energy", "method": {"name": "r²SCAN+rVV10", "program": "dft", "known_error": "On layered crystals in our tests, it missed measured formation enthalpies by 0.08 eV per atom and volumes by 1.9% on average. Its competing phases and elements may have used any of our builds. Put on one zero, their energies agreed within 0.13 meV per atom in nine of ten, but about one magnetic run in fifty ended in another state."}, "notes": ["A learned potential took the relaxation's first steps, and DFT finished it. No distortion of lower symmetry was looked for, except any that an order of spins or orbitals brings, so the crystal may be unstable against one.", "The values with spin–orbit coupling rest on a further run, with no atom moved. All the others leave it out.", "The hull is built from a list of measured and predicted phases of these elements, in the same method. Most of those were relaxed by a learned potential and then loosely by DFT, which in a few left the potential's cell as it was.", "In our tests the cohesive energies of 22 transition metals missed by 0.4 eV per atom on average, and a compound carries its elements' errors in proportion.", "The states at the Fermi level are averaged over about 0.1 eV.", "A label such as Se1 counts that element's sites, in the structure's order.", "The formation energy is relative to hcp Hf, bcc Ta and trigonal Se.", "Our list of phases has no other structure of this formula, so none was compared."], "structure": {"cell": {"a": 16.52, "b": 3.651, "c": 7.653, "beta": 106.65}, "sites": [["Hf", "4i", 0.3347, 0, 0.6682], ["Ta", "2a", 0, 0, 0], ["Se", "4i", 0.1636, 0, 0.0773], ["Se", "4i", 0.1662, 0, 0.5836], ["Se", "4i", 0.5026, 0, 0.7573]], "relaxed_in": "r²SCAN+rVV10", "before_relaxation": {"source": "a calculated one from the Alexandria database", "space_group": "C2/m", "cell": {"a": 17.394, "b": 3.666, "c": 8.135, "beta": 111.03}, "sites": [["Hf", "4i", 0.3344, 0, 0.6687], ["Ta", "2a", 0, 0, 0], ["Se", "4i", 0.1604, 0, 0.0876], ["Se", "4i", 0.1697, 0, 0.5732], ["Se", "4i", 0.4992, 0, 0.7677]]}}, "values": {"formation_energy_eV_per_atom": -1.298, "energy_above_hull_meV_per_atom": 45, "cohesive_energy_eV_per_atom": 5.51, "band_gap_eV": 0.0, "states_at_fermi_level_per_eV_per_atom": 0.29, "unenhanced_sommerfeld_coefficient_mJ_per_K2_per_mol_of_atoms": 0.69, "density_g_per_cm3": 7.6, "volume_Å3_per_atom": 24.57, "magnetic_order": "none", "formation_energy_with_spin_orbit_eV_per_atom": -1.297, "band_gap_with_spin_orbit_eV": 0.0, "states_at_fermi_level_with_spin_orbit_per_eV_per_atom": 0.3, "dimensions_of_bonding": 2, "is_polar": false, "nearest_neighbours_Å": {"Ta–Se": 2.6, "Hf–Se": 2.65}, "neighbours": {"Hf": "6 Se (2 at 2.65, 3 at 2.66 and 1 at 2.67 Å) [HfSe₆ octahedron, angles 87 to 93°]", "Ta": "6 Se (2 at 2.60 and 4 at 2.61 Å) [TaSe₆ octahedron, angles 86 to 94°]", "Se1": "1 Ta at 2.60 Å and 2 Hf at 2.66 Å", "Se2": "3 Hf (2 at 2.65 and 1 at 2.67 Å)", "Se3": "2 Ta at 2.61 Å and 1 Hf at 2.66 Å"}, "shortest_distances_of_other_pairs_Å": {"Hf–Ta": 3.64, "Hf–Hf": 3.65, "Ta–Ta": 3.65}, "lowest_mixture_of_other_formulas": [{"formula": "HfSe2", "space_group": "P-3m1", "share_of_atoms": 0.667, "formation_energy_eV_per_atom": -1.545, "structure_is_from": "the Materials Project"}, {"formula": "TaSe2", "space_group": "P6_3/mmc", "share_of_atoms": 0.333, "formation_energy_eV_per_atom": -0.938, "structure_is_from": "the Materials Project"}], "energy_above_that_mixture_meV_per_atom": 45}, "notes_on_the_results": {"notes": ["Through its 6 Se, Hf shares edges with 4 Hf and 2 Ta. Through its 6 Se, Ta shares edges with 4 Hf and 2 Ta.", "The strongest bonds, judged by their lengths, form layers, and the shortest contact between those is Se–Se at 3.79 Å.", "No lower state came from starting with parallel or opposed spins."]}, "run_times": {"relaxation_and_ground_state": ["The learned potential PET-MAD, first guess at the structure, which DFT may not use (9 atoms): 15 s on 4 vCPUs (AMD EPYC).", "r²SCAN+rVV10 single point, 3 runs (9 atoms): from 16 s (160 k-points, light settings) to 17 s (36 k-points, spin-polarised) on 4 vCPUs (AMD EPYC), summing to 49 s.", "r²SCAN+rVV10 single point, 7 runs (spin-polarised, light settings): from 8 s (9 atoms, 160 k-points) to 46 s (18 atoms, 96 k-points) on 16 vCPUs (AMD EPYC), summing to 2.6 min.", "r²SCAN+rVV10 relaxation, 2 runs (9 atoms): 19 s (160 k-points, 7 steps) and 20 s (441 k-points, 4 steps) on 16 vCPUs (AMD EPYC).", "r²SCAN+rVV10 single point with band energies (9 atoms, 225 k-points, bands at 282 k-points): 14 s on 16 vCPUs (AMD EPYC).", "r²SCAN+rVV10 single point with density of states (9 atoms, 96 k-points, 768-point k-mesh for the density of states): 14 s on 16 vCPUs (AMD EPYC).", "r²SCAN+rVV10+SOC single point with density of states (9 atoms, 96 k-points, 768-point k-mesh for the density of states): 42 s on 16 vCPUs (AMD EPYC).", "Together these used 75 vCPU-minutes."]}}